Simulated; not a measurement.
{"formula": "Sr4PbCl10", "space_group": "I4/m", "property": "refractive index and optical absorption", "method": {"name": "r²SCAN+rVV10 by independent particles, moved to HSE06's gap, without excitons, local fields, phonons or spin–orbit coupling", "program": "dft", "known_error": "In our tests on 54 crystals with direct gaps over 1.2 eV, it missed the refractive index measured below the gap by 3% on average, while Abbe numbers were about a quarter too high, and absorption near the edge was often only half the measured."}, "notes": ["If p, d or f levels of Pb form a band edge, spin–orbit coupling mixes them, which can brighten a weak or forbidden transition, though not one that parity forbids, and can shrink the spread between polarisations.", "The onsets share the error of HSE06's gap. In our tests on ten halides of Tl or Pb, HSE06 without spin–orbit coupling missed the measured gap by 0.3 eV on average, either way.", "In our tests on five halides of Tl or Pb, HSE06's gap with the coupling was 0.4 to 1.0 eV narrower than the measured one.", "Coordinates of k are in the reciprocal axes of the conventional cell.", "The remaining notes are on the crystal's structure and ground state.", "Without spin–orbit coupling, the gap in r²SCAN+rVV10 of a halide of Tl or Pb is typically about 10% too narrow.", "With spin–orbit coupling a gap in r²SCAN+rVV10 is usually too narrow, so it needn't be nearer the real one than the gap without."], "caution": "Some of these results are doubtful; see the notes after them.", "structure": {"cell": {"a": 10.991, "c": 6.952}, "sites": [["Sr", "8h", 0.2, 0.4002, 0], ["Pb", "2a", 0, 0, 0], ["Cl", "4d", 0, 0.5, 0.25], ["Cl", "16i", 0.1002, 0.2002, 0.2502]], "relaxed_in": "r²SCAN+rVV10", "starting_structure": "a guess, made by putting other elements into another crystal's structure, and relaxing or resizing it with learned potentials"}, "values": {"refractive_index_at_long_wavelengths": 1.79, "electronic_permittivity": 3.2, "refractive_index_at_589_nm": 1.82, "birefringence_at_long_wavelengths": 0.001, "birefringence_at_589_nm": 0.001, "abbe_number": 35, "onset_of_direct_absorption_at_1_per_μm_eV": 5.86, "onset_above_band_gap_eV": 0.14, "onset_of_direct_absorption_at_10_per_μm_eV": 5.89, "direct_absorption_at_589_nm_per_μm": 0, "efficiency_of_an_ideal_solar_cell_0.5_μm_thick_by_direct_absorption_percent": 0.0}, "ground_state": {"method": "r²SCAN+rVV10", "program": "dft", "energy_above_hull_meV_per_atom": 13, "magnetic_order": "none"}, "notes_on_the_results": {"notes": ["Every transition is moved up by 0.69 eV, which makes the least direct gap 5.86 eV, as in HSE06. The band gap in HSE06 is 5.72 eV, and without phonons nothing is absorbed between the two.", "The transition across r²SCAN+rVV10's least direct gap, at the zone-boundary point k = (0.5, 0.5, 0), is forbidden or nearly so: its Kane energy 2|p|²/m is under 0.01 eV. The first transition at that point whose mean Kane energy is 1 eV or more lies 0.25 eV higher. But absorption is strong just above that gap, so the transition across the least direct gap doesn't describe the edge.", "Some polarisation reaches 1 per μm at 5.86 eV, and at 6.02 eV all of them do, a spread of 0.16 eV. By axis, it is first reached at 6.02 eV across c and 5.86 eV along c.", "Up to 13 eV, the mean ε₂, smoothed by 0.1 eV, has 5 peaks, of which the lowest in energy and the most prominent are 5.6 at 6.3 eV, 3.7 at 8.0 eV, 5.2 at 9.1 eV and 3.6 at 11.0 eV.", "Spin–orbit coupling, which is left out, narrows the least direct gap by 0.95 eV, and may move the onsets by as much."]}, "run_times": {"this_property": ["HSE06 single point with band energies (15 atoms, 3×3×3 k-mesh, bands at 6 k-points): 31 s on 16 vCPUs (Intel Xeon).", "r²SCAN+rVV10 single point with independent-particle optics (15 atoms, 45 k-points, 157 bands, k·p interpolation between the k-points): 1.9 min on 4 vCPUs (Intel Xeon).", "r²SCAN+rVV10 single point with independent-particle optics (15 atoms, 45 k-points, 1 k-point for the optics, 62 empty bands): 49 s on 4 vCPUs (Intel Xeon).", "Together these used 19 vCPU-minutes."]}}